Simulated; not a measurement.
{"formula": "Co3NiSb12", "space_group": "R-3", "property": "magnetic ground state among collinear orders", "method": {"name": "r²SCAN", "program": "dft", "known_error": "On metals of V to Ni other than oxides and halides in our tests, it told rightly whether a magnet has a net moment or is an antiferromagnet in 82 of 96, made strong magnets' net moments 14% too large on average, and gave moments to 13 of 22 that have no magnetic order. Its competing phases and elements may have used any of our builds. Put on one zero, their energies agreed within 0.13 meV per atom in nine of ten, but about one magnetic run in fifty ended in another state."}, "notes": ["The moments are spins alone, and a site's is that within a sphere whose radius is about 0.4 of its atom's shortest bond.", "The values with spin–orbit coupling rest on a further run, with no atom moved and the spins started along c. All the others leave it out.", "The polarisation is averaged over about 0.1 eV.", "Moments that are too large can reverse the polarisation's sign, as they do in iron.", "r²SCAN puts the magnetic metals Cr, Fe and Co too low in energy beside many of their compounds, so one that has been made can seem unstable, most of all where that element is among its competing phases.", "In our tests r²SCAN made most magnetic metals' net moments too large, a few by over half. A weak moment can be several times too large, and even a large one may not be real."], "caution": "Some of these results are doubtful; see the notes after them.", "values": {"magnetic_order": "ferromagnetic", "kind_of_order_is_decided_in_this_method": false, "net_moment_μB_per_formula_unit": 0.73, "magnetisation_T": 0.023, "site_moments_μB": {"Co": 0.22, "Ni": 0.16}, "spin_polarisation_at_fermi_level_percent": 24, "with_spin_orbit": {"sizes_of_spin_moments_μB": {"Co": 0.23}, "net_spin_moment_μB_per_formula_unit": 0.73}, "without_it_on_the_same_k_points": {"sizes_of_spin_moments_μB": {"Co": 0.23}, "net_spin_moment_μB_per_formula_unit": 0.73}, "list_of_orders": [{"order": "parallel spins (0.1 μB on Ni)", "energy_meV_per_magnetic_atom": 0}, {"order": "no moments", "energy_meV_per_magnetic_atom": 3.5}]}, "structure": {"cell": {"a": 12.864, "c": 7.864}, "sites": [["Co", "9d", 0.5, 0, 0.5], ["Ni", "3b", 0, 0, 0.5], ["Sb", "18f", 0.0057, 0.1723, 0.328], ["Sb", "18f", 0.0583, 0.6086, 0.783]], "relaxed_in": "r²SCAN", "starting_structure": "a calculated one from the Materials Project"}, "ground_state": {"method": "r²SCAN", "program": "dft", "energy_above_hull_meV_per_atom": 11}, "notes_on_the_results": {"notes": ["By their coarse meshes of k-points, the list's energies can be several meV off.", "The magnetic order is undecided, since the lowest states are too close to rank with confidence. One of them has no moments, and the values are for another. DFT often gives a metal weak moments that the real one lacks, so this one's may not be real.", "This is the lowest state found from seven collinear starts. The list's distances and energies, per Co or Ni atom, are from rougher runs with fewer k-points, on the structure relaxed from parallel spins. With the full k-points, and relaxed only where that promised a gain, the best other state lies 2.2 meV per Co or Ni atom higher.", "It isn't a half-metal: the minority spin has a gap of 0.26 eV, but the Fermi level lies 0.21 eV above it."]}}